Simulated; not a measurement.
{"material": "amorphous Ge₂₁S₅₆.₉Se₂₂.₁", "family": "chalcogenide glasses", "design": {"Ge": 21, "As": 0, "Sb": 0, "Si": 0, "Ga": 0, "chalcogens": {"S": 72, "Se": 28}}, "nominal_atomic_percent": {"Ge": 21, "S": 56.88, "Se": 22.12}, "method": "A learned potential (a NEP fitted to r²SCAN-D3) cooled 16 melts of about 400 atoms from 1400 K at 0.5 K/ps in LAMMPS. The melts were cooled under 0.1 GPa, which was then released. The densities and neighbours are the potential's, at 300 K, over the 16 that stayed amorphous. The mean coordination counts an atom's neighbours, which lie within 1.18 times the sum of the covalent radii. The neighbours are counted in the same way. The rest are means over small cells, which the potential quenched faster. r²SCAN-D3 in the DFT code relaxed the atoms without spin, in a cell whose volume the potential had set, and HSE06 was run on the result. A gap lies between a cell's highest filled and lowest empty levels at Γ. The gap without tail states leaves about four orbitals per hundred atoms out of each band. The formation energy is from the elements' crystals, with no correction. The quench is many orders of magnitude faster than any real melt's, and the glass has no hydrogen or pores, so a deposited film may be denser or lighter. This composition may crystallise or unmix when it is really melted. In tests r²SCAN-D3 lowered the potential's resting cells by 20 to 75 meV/atom, so the potential's structures are approximate.", "check_against_measurements": {"summary": "This method's density was compared with 44 bulk chalcogenide glasses. It was 5% low on average and 12% low at worst, and a change between any two was off by 4.4% (root mean square). Between like glasses of one series it did no better than keeping the volume of an atom constant. The error follows the composition, for a reason that is unchecked. Ge–As–Se glasses with at most 25% Ge and at least 60% Se were 6 to 10% too light and GeS₂ 12%, while selenides with 33 to 40% Ge were within 2%, glasses with Ga within about 3%, and tellurides 0 to 5% too light. The number density is the same quantity over the known mean mass, so it has the same errors. No deposited film was compared, and nor was any gap, formation energy or coordination number.", "properties": {"density": {"bar": "met", "least_change_taken_as_resolved": "13%"}, "number density": {"bar": "met", "least_change_taken_as_resolved": "13%"}}}, "density_g_per_cm3": {"mean": 2.728, "standard_error": 0.012}, "atoms_per_nm3": {"mean": 32.241, "standard_error": 0.143}, "mean_coordination": {"mean": 2.427, "standard_error": 0.002}, "formation_energy_ev_per_atom": {"mean": -0.135, "standard_error": 0.004}, "r2scan_gap_ev": {"mean": 1.5, "standard_error": 0.157}, "r2scan_gap_without_tail_states_ev": {"mean": 2.187, "standard_error": 0.065}, "hse06_gap_ev": {"mean": 2.106, "standard_error": 0.188}, "hse06_gap_without_tail_states_ev": {"mean": 2.888, "standard_error": 0.073}, "each_glass_density_g_per_cm3": [2.707, 2.769, 2.682, 2.64, 2.775, 2.74, 2.662, 2.736, 2.782, 2.696, 2.762, 2.811, 2.774, 2.704, 2.727, 2.685], "neighbours": {"Ge": {"Ge": {"number": 0.028, "distance_angstrom": 2.798}, "S": {"number": 3.096, "distance_angstrom": 2.245}, "Se": {"number": 0.904, "distance_angstrom": 2.38}}, "S": {"Ge": {"number": 1.143, "distance_angstrom": 2.245}, "S": {"number": 0.552, "distance_angstrom": 2.055}, "Se": {"number": 0.304, "distance_angstrom": 2.224}}, "Se": {"Ge": {"number": 0.858, "distance_angstrom": 2.38}, "S": {"number": 0.781, "distance_angstrom": 2.224}, "Se": {"number": 0.369, "distance_angstrom": 2.373}}}, "small_cells": {"asked": 6, "relaxed": 6, "with_hse06": 6, "whose_relaxation_ended_early": 0, "with_crystalline_order": 0}, "run_times": ["a learned potential's quench at 0.5 K/ps in LAMMPS, 4 melts to a run, 4 runs (399 to 401 atoms): 7,916 to 8,011 s each on 4 vCPUs (AMD EPYC).", "a learned potential's quench of 6 small cells in LAMMPS (81 atoms): 203 s on 4 vCPUs (AMD EPYC).", "r²SCAN-D3 relaxation, 6 runs (81 atoms): 170 to 583 s each on 16 vCPUs (AMD EPYC, Intel Xeon).", "r²SCAN-D3 single point, 6 runs (81 atoms): 9 to 18 s each on 16 vCPUs (AMD EPYC).", "HSE06 single point, 6 runs (81 atoms): 23 to 73 s each on 16 vCPUs (AMD EPYC, Intel Xeon)."]}